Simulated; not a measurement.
{"formula": "CsSi", "space_group": "P-43n", "property": "electric field gradients and quadrupole couplings", "method": {"name": "r²SCAN", "program": "our DFT code", "known_error": "In our tests on 74 crystals, 83 quadrupole couplings of various elements lay typically 10% from the measured ones, and within 25% four times in five, though small ones can be far off."}, "notes": ["The gradients are for atoms at rest. Vzz is the tensor's principal value of largest size. A coupling is the size of eQVzz/h, for the isotope's tabulated quadrupole moment Q (Stone, IAEA, INDC(NDS)-0833, 2021). A site's number counts its element's sites in the structure's order.", "The remaining notes are on the crystal's structure and ground state.", "The gap in r²SCAN is typically 20 to 30% too narrow, by our tests."], "caution": "The crystal's structure or ground state is in some doubt; see the notes after the results.", "structure": {"cell": {"a": 13.621}, "sites": [["Cs", "8e", 0.1666, 0.1666, 0.1666], ["Cs", "24i", 0.0661, 0.1416, 0.6628], ["Si", "8e", 0.4373, 0.4373, 0.4373], ["Si", "24i", 0.0587, 0.4329, 0.6882]], "relaxed_in": "r²SCAN", "starting_structure": "a measured one from the Crystallography Open Database"}, "values": {"sites": {"Cs1": {"Vzz_1e21_V_per_m2": -3.26, "asymmetry": 0.0, "Vzz_axis": "along ⟨111⟩", "isotope": "133Cs", "quadrupole_coupling_size_MHz": 0.27, "highest_NQR_line_MHz": 0.058}, "Cs2": {"Vzz_1e21_V_per_m2": -6.23, "asymmetry": 0.47, "Vzz_axis": "at 19° to its shortest bond (to Si)", "isotope": "133Cs", "quadrupole_coupling_size_MHz": 0.517, "highest_NQR_line_MHz": 0.108}, "Si1": {"Vzz_1e21_V_per_m2": -1.33, "asymmetry": 0.0}, "Si2": {"Vzz_1e21_V_per_m2": -1.47, "asymmetry": 0.04}}}, "ground_state": {"method": "r²SCAN", "program": "our DFT code", "energy_above_hull_meV_per_atom": 0, "magnetic_order": "none"}, "notes_on_the_results": {"notes": ["The remaining notes are on the crystal's structure and ground state.", "Only estimates put some other structures of this formula higher, so one may still be lower. They rest on stored DFT results in VASP's r²SCAN, shifted by a fit to the scale of our DFT code's r²SCAN. Only the shift depends on structures that a learned potential relaxed."]}, "run_times": {"this_property": ["Our DFT code, r²SCAN single point with electric field gradients (64 atoms, 3×3×3 k-mesh): 41 s on 16 vCPUs (AMD EPYC)."]}}